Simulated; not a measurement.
{"formula": "C16H11MnN4O3", "space_group": "P-1", "property": "spin–orbit splittings at the band edges", "method": {"name": "r²SCAN with spin–orbit coupling", "program": "dft", "known_error": "In our tests on 11 semiconductors with no atom heavier than tellurium, r²SCAN's split-off energies were typically 5% under the measured ones (in Carrier and Wei, arXiv:cond-mat/0403409), while its gaps are usually too narrow, and its spin splittings have had only one test against measurement (Sakano et al., arXiv:1205.3005)."}, "notes": ["The bands, and so the gap, were made self-consistent with spin–orbit coupling, with no atom moved.", "The crystal has an inversion, which with time reversal keeps every level twofold, so no band's spins are split.", "Coordinates of k are in the reciprocal axes of the conventional cell.", "The remaining notes are on the crystal's structure and ground state.", "In a crystal of molecules, the gap in r²SCAN+rVV10 was typically 35 to 45% narrower than by G₀W₀ in our tests."], "structure": {"cell": {"a": 5.76, "b": 9.537, "c": 13.571, "alpha": 105.28, "beta": 95.23, "gamma": 102.67}, "sites": [["Mn", "2i", 0.2291, 0.2938, 0.0959], ["C", "2i", 0.0008, 0.3186, 0.2135], ["C", "2i", 0.0421, 0.3227, -0.0044], ["C", "2i", 0.0685, 0.8311, 0.8542], ["C", "2i", 0.1282, 0.1032, 0.152], ["C", "2i", 0.2411, 0.3415, 0.2615], ["C", "2i", 0.2846, 0.9339, 0.3466], ["C", "2i", 0.2823, 0.5732, 0.4032], ["C", "2i", 0.2879, 0.8345, 0.5875], ["C", "2i", 0.2954, 0.0655, 0.4254], ["C", "2i", 0.2994, 0.9646, 0.6658], ["C", "2i", 0.3236, 0.2109, 0.2235], ["C", "2i", 0.3861, 0.1972, 0.0064], ["C", "2i", 0.439, 0.4686, 0.1146], ["C", "2i", 0.4825, 0.6834, 0.4597], ["C", "2i", 0.4909, 0.9206, 0.3011], ["C", "2i", 0.4931, 0.8196, 0.5418], ["O", "2i", 0.0795, 0.6602, 0.0703], ["O", "2i", 0.4229, 0.4174, 0.87], ["O", "2i", 0.4877, 0.1302, 0.9495], ["N", "2i", 0.0739, 0.8223, 0.3116], ["N", "2i", 0.3189, 0.3563, 0.5752], ["N", "2i", 0.3721, 0.473, 0.3374], ["N", "2i", 0.3843, 0.483, 0.6488], ["H", "2i", 0.044, 0.1924, 0.639], ["H", "2i", 0.0832, 0.7262, 0.2608], ["H", "2i", 0.1105, 0.6028, 0.7715], ["H", "2i", 0.0917, 0.5586, 0.4045], ["H", "2i", 0.1319, -0.0095, 0.1104], ["H", "2i", 0.1221, 0.7461, 0.5621], ["H", "2i", 0.138, 0.0775, 0.4616], ["H", "2i", 0.1423, 0.9781, 0.7017], ["H", "2i", 0.2418, 0.8847, 0.9016], ["H", "2i", 0.4967, 0.1951, 0.2484], ["H", "2i", 0.4858, 0.8196, 0.2401]], "relaxed_in": "r²SCAN+rVV10", "starting_structure": "a measured one from the Crystallography Open Database"}, "values": {"r²SCAN_gap_without_the_coupling_eV": 2.55, "r²SCAN_gap_with_the_coupling_eV": 2.55, "valence_top_at": "near k = (0.5, −0.5, 0.17)", "conduction_bottom_at": "zone-boundary point k = (0, 0.5, −0.5)", "valence_spin_splitting_meV": 0, "valence_spin_splitting_coefficient_α_eV_Å": 0, "conduction_spin_splitting_meV": 0, "conduction_spin_splitting_coefficient_α_eV_Å": 0}, "ground_state": {"method": "r²SCAN+rVV10", "program": "dft", "energy_above_hull_meV_per_atom": 294, "magnetic_order": "none"}, "notes_on_the_results": {"notes": ["Without the coupling, neither edge is a threefold level that lies clear of the other bands, so no split-off energy is given.", "The remaining notes are on the crystal's structure and ground state.", "Its volume ends 5% smaller than in the measured structure from which it began. The calculation leaves out thermal and zero-point expansion."]}, "run_times": {"this_property": ["r²SCAN single point, 2 runs (70 atoms): 6 s (16 k-points) and 15 s (72 k-points) on 16 vCPUs (AMD EPYC).", "r²SCAN single point with band energies, 3 runs (70 atoms, 16 k-points): from 13 s (bands at 30 k-points) to 20 s (bands at 60 k-points) on 16 vCPUs (AMD EPYC), summing to 51 s.", "r²SCAN+SOC single point with band energies (70 atoms, 16 k-points, with a search for the band edges over many further k-points): 26 s on 16 vCPUs (AMD EPYC).", "Together these used 26 vCPU-minutes."]}}